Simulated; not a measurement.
{"material": "amorphous Si₁O₁.₂₂N₀.₅₂ on GaN", "family": "amorphous insulators on GaN and silicon carbide", "design": {"channel": "GaN", "host": "Si", "guest": null, "share": 0.1, "nitrogen": 0.3}, "what": "one periodic stack of amorphous Si₁O₁.₂₂N₀.₅₂ and GaN(0001), with two interfaces", "formula": "Ga120H18N146O62Si46", "method": "Quenched from the melt with the learned potential PET-MAD, and partly relaxed in r²SCAN with the channel's inner planes held. The barriers use this stack's line-up, HSE06 edges for the channel, and dielectric-dependent PBE0 edges for the vibrating glass. The channel is two mirrored halves, whose backs are capped with hydrogen and face each other across a gap.", "check_against_measurements": {"summary": "Barriers for holes were compared with 18 photoemission values from three groups, mostly of simple oxides on GaN. A change of insulator within one group's values was 0.63 eV off, against 1.03 eV for predicting no change, but among the metal oxides alone it was hardly better than predicting no change. Barriers for electrons failed the same check (1.6 eV off, no better than no change), and oxynitrides, the interface's own dipole and the other properties are unchecked.", "properties": {"barrier for holes": {"bar": "missed, with an error in a change of 0.63 eV, where 0.5 was allowed and predicting no change gives 1.03", "least_change_taken_as_resolved": "0.65 eV"}}, "failed": {"barrier for electrons": "an error in a change of 1.63 eV, against a bar of 0.50 and 1.60 for predicting no change"}}, "known_limit": "Against 12 measured cases on GaN and SiC, ten of this method's conduction edges were within about 0.8 eV, as often high as low. MgO's was about 3 eV too low, and that of an oxide of Al and Ti 1.5 eV too high. So a change in the barrier for electrons between insulators was no better than predicting none.", "caveats": ["By our own rule, a cell is partly crystallised if its cations' strongest Bragg peak is over half a perfect crystal's. Glassy ones have 0.15 to 0.4 of it, and some lie between.", "The hybrid's gaps of these glasses can miss those of real films by about 2 eV either way. Silica's is 9.9 eV against a measured 8.9 (Afanas'ev and Stesmans, 2000), and MgO's barriers on GaN are 2.3 eV for holes and 0.1 for electrons, against a measured 1.2 and 2.8 (Supardan and colleagues, 2019)."], "against_photoemission": "This very pair wasn't compared. In the check's SiO₂ on GaN, the barrier for holes is within 0.1 eV of the median of 2 series of measurements (whose values span 1.2 eV). Nitrogen moves the valence edge, and this design may miss by another amount.", "quench_ps": 13.8, "partly_crystallised": false, "strongest_bragg_peak_of_the_cations": 0.178, "barriers_ev": {"electrons": 2.798, "holes": 0.623}, "r2scan_gap_at_one_k_point_ev": 1.68, "largest_force_left_ev_angstrom": 0.089, "structure_from_learned_potential": {"lattice_angstrom": [[9.567, 5.524, 0.0], [-9.567, 5.524, 0.0], [0.0, 0.0, 45.757]], "sites_fractional": [["Ga", 0.9953, 0.4948, 0.6095], ["Ga", 0.1641, 0.8213, 0.6158], ["Ga", 0.9956, 0.9942, 0.6122], ["Ga", 0.1633, 0.3252, 0.6189], ["Ga", 0.3327, 0.665, 0.6071], ["Ga", 0.324, 0.1525, 0.6139], ["Ga", 0.4998, 0.5014, 0.6151], ["Ga", 0.6691, 0.8346, 0.6136], ["Ga", 0.4967, 0.003, 0.6136], ["Ga", 0.6675, 0.3433, 0.6112], ["Ga", 0.8257, 0.6467, 0.6122], ["Ga", 0.8247, 0.1649, 0.6125], ["N", 0.1663, 0.6617, 0.5975], ["N", 0.325, 0.9892, 0.5981], ["N", 0.1614, 0.1632, 0.6], ["N", 0.3283, 0.4937, 0.6015], ["N", 0.5009, 0.834, 0.6003], ["N", 0.4899, 0.3279, 0.6009], ["N", 0.6665, 0.667, 0.5991], ["N", 0.8334, 0.0017, 0.5986], ["N", 0.6593, 0.1694, 0.5982], ["N", 0.8334, 0.4933, 0.5943], ["N", 0.995, 0.8232, 0.6019], ["N", 0.0011, 0.3283, 0.6009], ["Ga", 0.1659, 0.6672, 0.5552], ["Ga", 0.3321, 0.9986, 0.5566], ["Ga", 0.1664, 0.1669, 0.5572], ["Ga", 0.3323, 0.4968, 0.5569], ["Ga", 0.5018, 0.8354, 0.5563], ["Ga", 0.4982, 0.3321, 0.5572], ["Ga", 0.6668, 0.6669, 0.5567], ["Ga", 0.8337, 0.0005, 0.5562], ["Ga", 0.6655, 0.1674, 0.5561], ["Ga", 0.8329, 0.4992, 0.5538], ["Ga", 0.9999, 0.8316, 0.5574], ["Ga", 0.001, 0.332, 0.5572], ["N", 0.0, 0.5, 0.5424], ["N", 0.1667, 0.8333, 0.5424], ["N", 0.0, 0.0, 0.5424], ["N", 0.1667, 0.3333, 0.5424], ["N", 0.3333, 0.6667, 0.5424], ["N", 0.3333, 0.1667, 0.5424], ["N", 0.5, 0.5, 0.5424], ["N", 0.6667, 0.8333, 0.5424], ["N", 0.5, 0.0, 0.5424], ["N", 0.6667, 0.3333, 0.5424], ["N", 0.8333, 0.6667, 0.5424], ["N", 0.8333, 0.1667, 0.5424], ["Ga", 0.0, 0.5, 0.4997], ["Ga", 0.1667, 0.8333, 0.4997], ["Ga", 0.0, 0.0, 0.4997], ["Ga", 0.1667, 0.3333, 0.4997], ["Ga", 0.3333, 0.6667, 0.4997], ["Ga", 0.3333, 0.1667, 0.4997], ["Ga", 0.5, 0.5, 0.4997], ["Ga", 0.6667, 0.8333, 0.4997], ["Ga", 0.5, 0.0, 0.4997], ["Ga", 0.6667, 0.3333, 0.4997], ["Ga", 0.8333, 0.6667, 0.4997], ["Ga", 0.8333, 0.1667, 0.4997], ["N", 0.1667, 0.6667, 0.4857], ["N", 0.3333, 1.0, 0.4857], ["N", 0.1667, 0.1667, 0.4857], ["N", 0.3333, 0.5, 0.4857], ["N", 0.5, 0.8333, 0.4857], ["N", 0.5, 0.3333, 0.4857], ["N", 0.6667, 0.6667, 0.4857], ["N", 0.8333, 1.0, 0.4857], ["N", 0.6667, 0.1667, 0.4857], ["N", 0.8333, 0.5, 0.4857], ["N", 0.0, 0.8333, 0.4857], ["N", 1.0, 0.3333, 0.4857], ["Ga", 0.1667, 0.6667, 0.4429], ["Ga", 0.3333, 1.0, 0.4429], ["Ga", 0.1667, 0.1667, 0.4429], ["Ga", 0.3333, 0.5, 0.4429], ["Ga", 0.5, 0.8333, 0.4429], ["Ga", 0.5, 0.3333, 0.4429], ["Ga", 0.6667, 0.6667, 0.4429], ["Ga", 0.8333, 1.0, 0.4429], ["Ga", 0.6667, 0.1667, 0.4429], ["Ga", 0.8333, 0.5, 0.4429], ["Ga", 0.0, 0.8333, 0.4429], ["Ga", 1.0, 0.3333, 0.4429], ["N", 0.0, 0.5, 0.4289], ["N", 0.1667, 0.8333, 0.4289], ["N", 0.0, 0.0, 0.4289], ["N", 0.1667, 0.3333, 0.4289], ["N", 0.3333, 0.6667, 0.4289], ["N", 0.3333, 0.1667, 0.4289], ["N", 0.5, 0.5, 0.4289], ["N", 0.6667, 0.8333, 0.4289], ["N", 0.5, 0.0, 0.4289], ["N", 0.6667, 0.3333, 0.4289], ["N", 0.8333, 0.6667, 0.4289], ["N", 0.8333, 0.1667, 0.4289], ["Ga", 0.0, 0.5, 0.3861], ["Ga", 0.1667, 0.8333, 0.3861], ["Ga", 0.0, 0.0, 0.3861], ["Ga", 0.1667, 0.3333, 0.3861], ["Ga", 0.3333, 0.6667, 0.3861], ["Ga", 0.3333, 0.1667, 0.3861], ["Ga", 0.5, 0.5, 0.3861], ["Ga", 0.6667, 0.8333, 0.3861], ["Ga", 0.5, 0.0, 0.3861], ["Ga", 0.6667, 0.3333, 0.3861], ["Ga", 0.8333, 0.6667, 0.3861], ["Ga", 0.8333, 0.1667, 0.3861], ["N", 0.1667, 0.6667, 0.3722], ["N", 0.3333, 1.0, 0.3722], ["N", 0.1667, 0.1667, 0.3722], ["N", 0.3333, 0.5, 0.3722], ["N", 0.5, 0.8333, 0.3722], ["N", 0.5, 0.3333, 0.3722], ["N", 0.6667, 0.6667, 0.3722], ["N", 0.8333, 1.0, 0.3722], ["N", 0.6667, 0.1667, 0.3722], ["N", 0.8333, 0.5, 0.3722], ["N", 0.0, 0.8333, 0.3722], ["N", 1.0, 0.3333, 0.3722], ["H", 0.3333, 1.0, 0.3499], ["H", 0.1667, 0.1667, 0.3499], ["H", 0.3333, 0.5, 0.3499], ["H", 0.5, 0.8333, 0.3499], ["H", 0.6667, 0.6667, 0.3499], ["H", 0.6667, 0.1667, 0.3499], ["H", 0.8333, 0.5, 0.3499], ["H", 0.0, 0.8333, 0.3499], ["H", 1.0, 0.3333, 0.3499], ["Ga", 0.0044, 0.4981, 0.9988], ["Ga", 0.1702, 0.8414, 0.9959], ["Ga", 0.009, 0.0058, 0.0013], ["Ga", 0.1738, 0.3395, 0.0061], ["Ga", 0.3312, 0.6532, 0.0003], ["Ga", 0.3476, 0.1743, 0.0012], ["Ga", 0.513, 0.5087, 0.0004], ["Ga", 0.6825, 0.8353, 0.9995], ["Ga", 0.5047, 0.9984, 0.0001], ["Ga", 0.6764, 0.3369, 0.002], ["Ga", 0.8386, 0.6647, 0.9983], ["Ga", 0.8408, 0.1617, 0.9965], ["N", 0.1696, 0.6723, 0.0118], ["N", 0.3399, 0.0003, 0.0136], ["N", 0.1798, 0.1733, 0.0154], ["N", 0.3446, 0.4991, 0.0166], ["N", 0.5047, 0.8292, 0.0114], ["N", 0.5114, 0.3402, 0.0142], ["N", 0.6773, 0.6694, 0.0156], ["N", 0.8414, 0.0041, 0.0154], ["N", 0.6736, 0.1659, 0.012], ["N", 0.8397, 0.5014, 0.0153], ["N", 0.004, 0.8337, 0.0131], ["N", 0.0013, 0.3303, 0.0136], ["Ga", 0.1664, 0.6683, 0.0555], ["Ga", 0.3332, 0.9987, 0.0564], ["Ga", 0.1679, 0.1663, 0.0577], ["Ga", 0.336, 0.5009, 0.0584], ["Ga", 0.5015, 0.8326, 0.0558], ["Ga", 0.5014, 0.3349, 0.057], ["Ga", 0.6689, 0.6675, 0.057], ["Ga", 0.8341, 0.0006, 0.0569], ["Ga", 0.6683, 0.1665, 0.0562], ["Ga", 0.8342, 0.5014, 0.057], ["Ga", 0.9999, 0.8323, 0.0559], ["Ga", 0.998, 0.3324, 0.0567], ["N", 0.0, 0.5, 0.0707], ["N", 0.1667, 0.8333, 0.0707], ["N", 0.0, 0.0, 0.0707], ["N", 0.1667, 0.3333, 0.0707], ["N", 0.3333, 0.6667, 0.0707], ["N", 0.3333, 0.1667, 0.0707], ["N", 0.5, 0.5, 0.0707], ["N", 0.6667, 0.8333, 0.0707], ["N", 0.5, 0.0, 0.0707], ["N", 0.6667, 0.3333, 0.0707], ["N", 0.8333, 0.6667, 0.0707], ["N", 0.8333, 0.1667, 0.0707], ["Ga", 0.0, 0.5, 0.1135], ["Ga", 0.1667, 0.8333, 0.1135], ["Ga", 0.0, 0.0, 0.1135], ["Ga", 0.1667, 0.3333, 0.1135], ["Ga", 0.3333, 0.6667, 0.1135], ["Ga", 0.3333, 0.1667, 0.1135], ["Ga", 0.5, 0.5, 0.1135], ["Ga", 0.6667, 0.8333, 0.1135], ["Ga", 0.5, 0.0, 0.1135], ["Ga", 0.6667, 0.3333, 0.1135], ["Ga", 0.8333, 0.6667, 0.1135], ["Ga", 0.8333, 0.1667, 0.1135], ["N", 0.1667, 0.6667, 0.1275], ["N", 0.3333, 1.0, 0.1275], ["N", 0.1667, 0.1667, 0.1275], ["N", 0.3333, 0.5, 0.1275], ["N", 0.5, 0.8333, 0.1275], ["N", 0.5, 0.3333, 0.1275], ["N", 0.6667, 0.6667, 0.1275], ["N", 0.8333, 1.0, 0.1275], ["N", 0.6667, 0.1667, 0.1275], ["N", 0.8333, 0.5, 0.1275], ["N", 0.0, 0.8333, 0.1275], ["N", 1.0, 0.3333, 0.1275], ["Ga", 0.1667, 0.6667, 0.1703], ["Ga", 0.3333, 1.0, 0.1703], ["Ga", 0.1667, 0.1667, 0.1703], ["Ga", 0.3333, 0.5, 0.1703], ["Ga", 0.5, 0.8333, 0.1703], ["Ga", 0.5, 0.3333, 0.1703], ["Ga", 0.6667, 0.6667, 0.1703], ["Ga", 0.8333, 1.0, 0.1703], ["Ga", 0.6667, 0.1667, 0.1703], ["Ga", 0.8333, 0.5, 0.1703], ["Ga", 0.0, 0.8333, 0.1703], ["Ga", 1.0, 0.3333, 0.1703], ["N", 0.0, 0.5, 0.1843], ["N", 0.1667, 0.8333, 0.1843], ["N", 0.0, 0.0, 0.1843], ["N", 0.1667, 0.3333, 0.1843], ["N", 0.3333, 0.6667, 0.1843], ["N", 0.3333, 0.1667, 0.1843], ["N", 0.5, 0.5, 0.1843], ["N", 0.6667, 0.8333, 0.1843], ["N", 0.5, 0.0, 0.1843], ["N", 0.6667, 0.3333, 0.1843], ["N", 0.8333, 0.6667, 0.1843], ["N", 0.8333, 0.1667, 0.1843], ["Ga", 0.0, 0.5, 0.227], ["Ga", 0.1667, 0.8333, 0.227], ["Ga", 0.0, 0.0, 0.227], ["Ga", 0.1667, 0.3333, 0.227], ["Ga", 0.3333, 0.6667, 0.227], ["Ga", 0.3333, 0.1667, 0.227], ["Ga", 0.5, 0.5, 0.227], ["Ga", 0.6667, 0.8333, 0.227], ["Ga", 0.5, 0.0, 0.227], ["Ga", 0.6667, 0.3333, 0.227], ["Ga", 0.8333, 0.6667, 0.227], ["Ga", 0.8333, 0.1667, 0.227], ["N", 0.1667, 0.6667, 0.241], ["N", 0.3333, 1.0, 0.241], ["N", 0.1667, 0.1667, 0.241], ["N", 0.3333, 0.5, 0.241], ["N", 0.5, 0.8333, 0.241], ["N", 0.5, 0.3333, 0.241], ["N", 0.6667, 0.6667, 0.241], ["N", 0.8333, 1.0, 0.241], ["N", 0.6667, 0.1667, 0.241], ["N", 0.8333, 0.5, 0.241], ["N", 0.0, 0.8333, 0.241], ["N", 1.0, 0.3333, 0.241], ["H", 0.3333, 1.0, 0.2633], ["H", 0.1667, 0.1667, 0.2633], ["H", 0.3333, 0.5, 0.2633], ["H", 0.5, 0.8333, 0.2633], ["H", 0.6667, 0.6667, 0.2633], ["H", 0.6667, 0.1667, 0.2633], ["H", 0.8333, 0.5, 0.2633], ["H", 0.0, 0.8333, 0.2633], ["H", 1.0, 0.3333, 0.2633], ["O", 0.1611, 0.5176, 0.6724], ["N", 0.2167, 0.5202, 0.9679], ["Si", 0.0611, 0.3522, 0.8898], ["O", 0.1374, 0.5045, 0.8744], ["Si", 0.0297, 0.9617, 0.8947], ["Si", 0.813, 0.4756, 0.706], ["N", 0.1933, 0.7941, 0.6572], ["O", 0.7691, 0.1705, 0.6491], ["N", 0.1972, 0.1949, 0.8259], ["O", 0.5231, 0.553, 0.6543], ["O", 0.4366, 0.2801, 0.7214], ["O", 0.664, 0.3562, 0.8684], ["O", 0.7987, 0.454, 0.741], ["Si", 0.2363, 0.3464, 0.8082], ["O", 0.4483, 0.9535, 0.7488], ["N", 0.0699, 0.9642, 0.7966], ["Si", 0.6843, 0.7294, 0.8362], ["N", 0.2954, 0.6999, 0.7189], ["N", 0.3623, 0.7508, 0.8487], ["Si", 0.4267, 0.6571, 0.726], ["O", 0.0472, 0.975, 0.86], ["Si", 0.2266, 0.4323, 0.9379], ["N", 0.3365, 0.9139, 0.9073], ["Si", 0.3476, 0.1893, 0.8316], ["O", 0.16, 0.7925, 0.7411], ["Si", 0.9302, 0.7989, 0.7995], ["N", 0.3319, 0.994, 0.7034], ["O", 0.946, 0.2606, 0.6911], ["Si", 0.5054, 0.1847, 0.9443], ["O", 0.3119, 0.5756, 0.9175], ["O", 0.6509, 0.324, 0.9563], ["O", 0.3813, 0.7886, 0.954], ["O", 0.4649, 0.0092, 0.6523], ["O", 0.2932, 0.3374, 0.9324], ["O", 0.5757, 0.6509, 0.809], ["O", 0.9355, 0.1065, 0.8367], ["O", 0.5135, 0.1779, 0.9088], ["O", 0.9213, 0.5067, 0.8522], ["O", 0.6649, 0.6866, 0.9123], ["O", 0.7059, 0.8874, 0.652], ["O", 0.4382, 0.5203, 0.7149], ["N", 0.6773, 0.5133, 0.7001], ["O", 0.4829, 0.3444, 0.8323], ["Si", 0.0274, 0.0268, 0.8281], ["Si", 0.2533, 0.6448, 0.9409], ["N", 0.0437, 0.0549, 0.9612], ["O", 0.8235, 0.9302, 0.7052], ["Si", 0.5357, 0.4507, 0.7241], ["O", 0.8366, 0.4577, 0.9106], ["O", 0.9188, 0.4448, 0.9632], ["Si", 0.4655, 0.912, 0.9296], ["O", 0.3471, 0.1016, 0.8609], ["Si", 0.6986, 0.838, 0.8988], ["Si", 0.1649, 0.8261, 0.9226], ["Si", 0.7946, 0.2856, 0.7855], ["N", 0.6473, 0.8236, 0.8618], ["Si", 0.2729, 0.2643, 0.9001], ["Si", 0.6836, 0.6705, 0.9475], ["O", 0.1169, 0.3302, 0.7848], ["Si", 0.6924, 0.9414, 0.7199], ["O", 0.6839, 0.9578, 0.7556], ["Si", 0.8231, 0.4037, 0.8774], ["O", 0.4784, 0.8736, 0.7993], ["O", 0.2438, 0.8622, 0.7962], ["O", 0.0412, 0.8219, 0.9026], ["O", 0.1522, 0.2781, 0.8814], ["Si", 0.0634, 0.3704, 0.7552], ["Si", 0.5659, 0.9825, 0.7725], ["Si", 0.3137, 0.7853, 0.8134], ["Si", 0.1543, 0.1284, 0.6694], ["N", 0.7975, 0.6106, 0.9567], ["N", 0.8313, 0.4559, 0.7944], ["Si", 0.5618, 0.4217, 0.862], ["N", 0.6053, 0.5078, 0.7596], ["O", 0.5595, 0.7919, 0.7118], ["Si", 0.8781, 0.9965, 0.9469], ["Si", 0.315, 0.9681, 0.6665], ["N", 0.1673, 0.2862, 0.6611], ["Si", 0.8259, 0.8867, 0.6712], ["N", 0.8869, 0.2772, 0.8768], ["O", 0.7132, 0.4951, 0.641], ["O", 0.8658, 0.7018, 0.7703], ["N", 0.8384, 0.8447, 0.8213], ["N", 0.5657, 0.8794, 0.9066], ["O", 0.172, 0.1191, 0.7045], ["Si", 0.8112, 0.4719, 0.9453], ["Si", 0.5151, 0.8604, 0.8684], ["O", 0.0656, 0.3565, 0.9249], ["Si", 0.2315, 0.5763, 0.8457], ["O", 0.8076, 0.7319, 0.665], ["O", 0.2603, 0.0596, 0.7533], ["Si", 0.1113, 0.3628, 0.6873], ["N", 0.3608, 0.1708, 0.9598], ["N", 0.9967, 0.5856, 0.7026], ["N", 0.1872, 0.0901, 0.9104], ["O", 0.529, 0.0174, 0.8638], ["O", 0.9869, 0.9996, 0.6575], ["O", 0.4289, 0.3594, 0.8856], ["Si", 0.1201, 0.6358, 0.7304], ["Si", 0.2329, 0.9988, 0.7861], ["Si", 0.1903, 0.0573, 0.9479], ["O", 0.9707, 0.5468, 0.6455], ["O", 0.6407, 0.1497, 0.7804], ["O", 0.7526, 0.3268, 0.69], ["O", 0.0869, 0.5279, 0.7568], ["N", 0.1703, 0.8942, 0.9558], ["O", 0.1316, 0.6663, 0.9276], ["Si", 0.4269, 0.0551, 0.8838], ["O", 0.8207, 0.2466, 0.819], ["Si", 0.7709, 0.532, 0.7679], ["O", 0.1413, 0.3721, 0.7241], ["Si", 0.0902, 0.6225, 0.6696], ["O", 0.2747, 0.4662, 0.8331], ["Si", 0.6681, 0.5705, 0.6663], ["Si", 0.8733, 0.1981, 0.8452], ["Si", 0.3205, 0.8685, 0.727], ["O", 0.6568, 0.5877, 0.8558], ["O", 0.4469, 0.6456, 0.7613], ["O", 0.3693, 0.1157, 0.8036], ["N", 0.2643, 0.0849, 0.6525], ["Si", 0.9738, 0.5654, 0.8193], ["O", 0.6902, 0.0708, 0.7041], ["O", 0.5257, 0.0456, 0.9542], ["Si", 0.505, 0.5577, 0.7802], ["N", 0.1527, 0.6125, 0.8174], ["O", 0.3718, 0.4066, 0.7874], ["O", 0.8328, 0.1103, 0.9576], ["Si", 0.3053, 0.1196, 0.7207], ["O", 0.5308, 0.5651, 0.962], ["O", 0.9801, 0.7112, 0.8191], ["N", 0.7485, 0.8375, 0.9611], ["N", 0.8763, 0.9578, 0.9085], ["Si", 0.7852, 0.2028, 0.6829], ["O", 0.8939, 0.274, 0.7604]]}, "structure_after_r2scan": {"lattice_angstrom": [[9.567, 5.524, 0.0], [-9.567, 5.524, 0.0], [0.0, 0.0, 45.757]], "sites_fractional": [["Ga", 0.9937, 0.4956, 0.6098], ["Ga", 0.1632, 0.8217, 0.6158], ["Ga", 0.9944, 0.9945, 0.6125], ["Ga", 0.1618, 0.3256, 0.6189], ["Ga", 0.3311, 0.6652, 0.6078], ["Ga", 0.3221, 0.1529, 0.614], ["Ga", 0.4986, 0.5019, 0.6149], ["Ga", 0.6678, 0.8351, 0.6137], ["Ga", 0.495, 0.0034, 0.6139], ["Ga", 0.666, 0.3421, 0.6118], ["Ga", 0.8247, 0.6467, 0.6126], ["Ga", 0.8227, 0.1652, 0.6129], ["N", 0.1651, 0.662, 0.5975], ["N", 0.3236, 0.9898, 0.5981], ["N", 0.1597, 0.1635, 0.5999], ["N", 0.327, 0.494, 0.6013], ["N", 0.4996, 0.8344, 0.6004], ["N", 0.4892, 0.3283, 0.6009], ["N", 0.6661, 0.6678, 0.5992], ["N", 0.8327, 0.0025, 0.5988], ["N", 0.6575, 0.1686, 0.5981], ["N", 0.831, 0.4929, 0.5945], ["N", 0.9938, 0.8239, 0.602], ["N", 0.9995, 0.3289, 0.601], ["Ga", 0.1659, 0.6672, 0.5554], ["Ga", 0.332, 0.9988, 0.5566], ["Ga", 0.166, 0.1669, 0.5572], ["Ga", 0.332, 0.4971, 0.557], ["Ga", 0.5014, 0.8353, 0.5565], ["Ga", 0.4982, 0.3321, 0.5574], ["Ga", 0.6669, 0.6671, 0.5568], ["Ga", 0.8337, 0.0008, 0.5564], ["Ga", 0.6652, 0.1674, 0.5562], ["Ga", 0.8326, 0.4991, 0.554], ["Ga", 0.9996, 0.8317, 0.5576], ["Ga", 0.0007, 0.3321, 0.5575], ["N", 0.0, 0.5, 0.5424], ["N", 0.1667, 0.8333, 0.5424], ["N", 0.0, 0.0, 0.5424], ["N", 0.1667, 0.3333, 0.5424], ["N", 0.3333, 0.6667, 0.5424], ["N", 0.3333, 0.1667, 0.5424], ["N", 0.5, 0.5, 0.5424], ["N", 0.6667, 0.8333, 0.5424], ["N", 0.5, 0.0, 0.5424], ["N", 0.6667, 0.3333, 0.5424], ["N", 0.8333, 0.6667, 0.5424], ["N", 0.8333, 0.1667, 0.5424], ["Ga", 0.0, 0.5, 0.4997], ["Ga", 0.1667, 0.8333, 0.4997], ["Ga", 0.0, 0.0, 0.4997], ["Ga", 0.1667, 0.3333, 0.4997], ["Ga", 0.3333, 0.6667, 0.4997], ["Ga", 0.3333, 0.1667, 0.4997], ["Ga", 0.5, 0.5, 0.4997], ["Ga", 0.6667, 0.8333, 0.4997], ["Ga", 0.5, 0.0, 0.4997], ["Ga", 0.6667, 0.3333, 0.4997], ["Ga", 0.8333, 0.6667, 0.4997], ["Ga", 0.8333, 0.1667, 0.4997], ["N", 0.1667, 0.6667, 0.4857], ["N", 0.3333, 1.0, 0.4857], ["N", 0.1667, 0.1667, 0.4857], ["N", 0.3333, 0.5, 0.4857], ["N", 0.5, 0.8333, 0.4857], ["N", 0.5, 0.3333, 0.4857], ["N", 0.6667, 0.6667, 0.4857], ["N", 0.8333, 1.0, 0.4857], ["N", 0.6667, 0.1667, 0.4857], ["N", 0.8333, 0.5, 0.4857], ["N", 0.0, 0.8333, 0.4857], ["N", 1.0, 0.3333, 0.4857], ["Ga", 0.1667, 0.6667, 0.4429], ["Ga", 0.3333, 1.0, 0.4429], ["Ga", 0.1667, 0.1667, 0.4429], ["Ga", 0.3333, 0.5, 0.4429], ["Ga", 0.5, 0.8333, 0.4429], ["Ga", 0.5, 0.3333, 0.4429], ["Ga", 0.6667, 0.6667, 0.4429], ["Ga", 0.8333, 1.0, 0.4429], ["Ga", 0.6667, 0.1667, 0.4429], ["Ga", 0.8333, 0.5, 0.4429], ["Ga", 0.0, 0.8333, 0.4429], ["Ga", 1.0, 0.3333, 0.4429], ["N", 0.0, 0.5, 0.4289], ["N", 0.1667, 0.8333, 0.4289], ["N", 0.0, 0.0, 0.4289], ["N", 0.1667, 0.3333, 0.4289], ["N", 0.3333, 0.6667, 0.4289], ["N", 0.3333, 0.1667, 0.4289], ["N", 0.5, 0.5, 0.4289], ["N", 0.6667, 0.8333, 0.4289], ["N", 0.5, 0.0, 0.4289], ["N", 0.6667, 0.3333, 0.4289], ["N", 0.8333, 0.6667, 0.4289], ["N", 0.8333, 0.1667, 0.4289], ["Ga", 0.0, 0.5, 0.3861], ["Ga", 0.1667, 0.8333, 0.3861], ["Ga", 0.0, 0.0, 0.3861], ["Ga", 0.1667, 0.3333, 0.3861], ["Ga", 0.3333, 0.6667, 0.3861], ["Ga", 0.3333, 0.1667, 0.3861], ["Ga", 0.5, 0.5, 0.3861], ["Ga", 0.6667, 0.8333, 0.3861], ["Ga", 0.5, 0.0, 0.3861], ["Ga", 0.6667, 0.3333, 0.3861], ["Ga", 0.8333, 0.6667, 0.3861], ["Ga", 0.8333, 0.1667, 0.3861], ["N", 0.1667, 0.6667, 0.3722], ["N", 0.3333, 1.0, 0.3722], ["N", 0.1667, 0.1667, 0.3722], ["N", 0.3333, 0.5, 0.3722], ["N", 0.5, 0.8333, 0.3722], ["N", 0.5, 0.3333, 0.3722], ["N", 0.6667, 0.6667, 0.3722], ["N", 0.8333, 1.0, 0.3722], ["N", 0.6667, 0.1667, 0.3722], ["N", 0.8333, 0.5, 0.3722], ["N", 0.0, 0.8333, 0.3722], ["N", 1.0, 0.3333, 0.3722], ["H", 0.3333, 1.0, 0.3499], ["H", 0.1667, 0.1667, 0.3499], ["H", 0.3333, 0.5, 0.3499], ["H", 0.5, 0.8333, 0.3499], ["H", 0.6667, 0.6667, 0.3499], ["H", 0.6667, 0.1667, 0.3499], ["H", 0.8333, 0.5, 0.3499], ["H", 0.0, 0.8333, 0.3499], ["H", 1.0, 0.3333, 0.3499], ["Ga", 0.0044, 0.5002, 0.9982], ["Ga", 0.1682, 0.8459, 0.9959], ["Ga", 0.0049, 0.0065, 0.0013], ["Ga", 0.1709, 0.3379, 0.0057], ["Ga", 0.3278, 0.655, 0.0], ["Ga", 0.3459, 0.1766, 0.0012], ["Ga", 0.5106, 0.511, 0.0002], ["Ga", 0.6799, 0.837, 0.9997], ["Ga", 0.5022, 0.9999, 1.0], ["Ga", 0.6752, 0.3391, 0.0016], ["Ga", 0.8352, 0.6651, 0.9982], ["Ga", 0.8371, 0.1632, 0.997], ["N", 0.1678, 0.6755, 0.0119], ["N", 0.3388, 0.0031, 0.0136], ["N", 0.1776, 0.1731, 0.0154], ["N", 0.3413, 0.5, 0.0161], ["N", 0.5022, 0.8308, 0.0114], ["N", 0.5105, 0.3428, 0.0141], ["N", 0.6753, 0.6711, 0.0156], ["N", 0.8389, 0.0057, 0.0157], ["N", 0.6709, 0.1675, 0.0121], ["N", 0.8385, 0.503, 0.0151], ["N", 0.0011, 0.8352, 0.0131], ["N", 0.9998, 0.3319, 0.0134], ["Ga", 0.1658, 0.6687, 0.0554], ["Ga", 0.3331, 0.999, 0.0563], ["Ga", 0.1678, 0.1665, 0.0577], ["Ga", 0.3357, 0.5009, 0.0581], ["Ga", 0.501, 0.8329, 0.0557], ["Ga", 0.5015, 0.3354, 0.0568], ["Ga", 0.6687, 0.6675, 0.057], ["Ga", 0.8338, 0.0007, 0.057], ["Ga", 0.6678, 0.1667, 0.0561], ["Ga", 0.834, 0.5016, 0.0569], ["Ga", 0.9994, 0.8323, 0.0558], ["Ga", 0.9978, 0.3327, 0.0566], ["N", 0.0, 0.5, 0.0707], ["N", 0.1667, 0.8333, 0.0707], ["N", 0.0, 0.0, 0.0707], ["N", 0.1667, 0.3333, 0.0707], ["N", 0.3333, 0.6667, 0.0707], ["N", 0.3333, 0.1667, 0.0707], ["N", 0.5, 0.5, 0.0707], ["N", 0.6667, 0.8333, 0.0707], ["N", 0.5, 0.0, 0.0707], ["N", 0.6667, 0.3333, 0.0707], ["N", 0.8333, 0.6667, 0.0707], ["N", 0.8333, 0.1667, 0.0707], ["Ga", 0.0, 0.5, 0.1135], ["Ga", 0.1667, 0.8333, 0.1135], ["Ga", 0.0, 0.0, 0.1135], ["Ga", 0.1667, 0.3333, 0.1135], ["Ga", 0.3333, 0.6667, 0.1135], ["Ga", 0.3333, 0.1667, 0.1135], ["Ga", 0.5, 0.5, 0.1135], ["Ga", 0.6667, 0.8333, 0.1135], ["Ga", 0.5, 0.0, 0.1135], ["Ga", 0.6667, 0.3333, 0.1135], ["Ga", 0.8333, 0.6667, 0.1135], ["Ga", 0.8333, 0.1667, 0.1135], ["N", 0.1667, 0.6667, 0.1275], ["N", 0.3333, 1.0, 0.1275], ["N", 0.1667, 0.1667, 0.1275], ["N", 0.3333, 0.5, 0.1275], ["N", 0.5, 0.8333, 0.1275], ["N", 0.5, 0.3333, 0.1275], ["N", 0.6667, 0.6667, 0.1275], ["N", 0.8333, 1.0, 0.1275], ["N", 0.6667, 0.1667, 0.1275], ["N", 0.8333, 0.5, 0.1275], ["N", 0.0, 0.8333, 0.1275], ["N", 1.0, 0.3333, 0.1275], ["Ga", 0.1667, 0.6667, 0.1703], ["Ga", 0.3333, 1.0, 0.1703], ["Ga", 0.1667, 0.1667, 0.1703], ["Ga", 0.3333, 0.5, 0.1703], ["Ga", 0.5, 0.8333, 0.1703], ["Ga", 0.5, 0.3333, 0.1703], ["Ga", 0.6667, 0.6667, 0.1703], ["Ga", 0.8333, 1.0, 0.1703], ["Ga", 0.6667, 0.1667, 0.1703], ["Ga", 0.8333, 0.5, 0.1703], ["Ga", 0.0, 0.8333, 0.1703], ["Ga", 1.0, 0.3333, 0.1703], ["N", 0.0, 0.5, 0.1843], ["N", 0.1667, 0.8333, 0.1843], ["N", 0.0, 0.0, 0.1843], ["N", 0.1667, 0.3333, 0.1843], ["N", 0.3333, 0.6667, 0.1843], ["N", 0.3333, 0.1667, 0.1843], ["N", 0.5, 0.5, 0.1843], ["N", 0.6667, 0.8333, 0.1843], ["N", 0.5, 0.0, 0.1843], ["N", 0.6667, 0.3333, 0.1843], ["N", 0.8333, 0.6667, 0.1843], ["N", 0.8333, 0.1667, 0.1843], ["Ga", 0.0, 0.5, 0.227], ["Ga", 0.1667, 0.8333, 0.227], ["Ga", 0.0, 0.0, 0.227], ["Ga", 0.1667, 0.3333, 0.227], ["Ga", 0.3333, 0.6667, 0.227], ["Ga", 0.3333, 0.1667, 0.227], ["Ga", 0.5, 0.5, 0.227], ["Ga", 0.6667, 0.8333, 0.227], ["Ga", 0.5, 0.0, 0.227], ["Ga", 0.6667, 0.3333, 0.227], ["Ga", 0.8333, 0.6667, 0.227], ["Ga", 0.8333, 0.1667, 0.227], ["N", 0.1667, 0.6667, 0.241], ["N", 0.3333, 1.0, 0.241], ["N", 0.1667, 0.1667, 0.241], ["N", 0.3333, 0.5, 0.241], ["N", 0.5, 0.8333, 0.241], ["N", 0.5, 0.3333, 0.241], ["N", 0.6667, 0.6667, 0.241], ["N", 0.8333, 1.0, 0.241], ["N", 0.6667, 0.1667, 0.241], ["N", 0.8333, 0.5, 0.241], ["N", 0.0, 0.8333, 0.241], ["N", 1.0, 0.3333, 0.241], ["H", 0.3333, 1.0, 0.2633], ["H", 0.1667, 0.1667, 0.2633], ["H", 0.3333, 0.5, 0.2633], ["H", 0.5, 0.8333, 0.2633], ["H", 0.6667, 0.6667, 0.2633], ["H", 0.6667, 0.1667, 0.2633], ["H", 0.8333, 0.5, 0.2633], ["H", 0.0, 0.8333, 0.2633], ["H", 1.0, 0.3333, 0.2633], ["O", 0.1542, 0.5173, 0.672], ["N", 0.2095, 0.5263, 0.9676], ["Si", 0.0507, 0.3562, 0.8892], ["O", 0.1276, 0.509, 0.8741], ["Si", 0.0232, 0.9693, 0.8947], ["Si", 0.8076, 0.4794, 0.7062], ["N", 0.1923, 0.7962, 0.657], ["O", 0.7661, 0.1802, 0.6488], ["N", 0.1901, 0.2011, 0.8258], ["O", 0.5197, 0.5548, 0.6539], ["O", 0.4298, 0.2838, 0.7207], ["O", 0.6549, 0.3634, 0.8687], ["O", 0.7937, 0.4609, 0.7411], ["Si", 0.2296, 0.353, 0.8084], ["O", 0.4412, 0.9535, 0.7482], ["N", 0.0643, 0.9694, 0.7968], ["Si", 0.6783, 0.7376, 0.8359], ["N", 0.2873, 0.7019, 0.7185], ["N", 0.3556, 0.7572, 0.8486], ["Si", 0.4195, 0.6608, 0.7257], ["O", 0.0377, 0.9823, 0.8602], ["Si", 0.2155, 0.4384, 0.9371], ["N", 0.3297, 0.9195, 0.9071], ["Si", 0.3393, 0.1951, 0.8316], ["O", 0.152, 0.7953, 0.7408], ["Si", 0.9233, 0.8052, 0.7994], ["N", 0.3256, 0.9969, 0.7034], ["O", 0.9415, 0.2581, 0.6907], ["Si", 0.5004, 0.1907, 0.9441], ["O", 0.3032, 0.5827, 0.9172], ["O", 0.647, 0.3278, 0.9564], ["O", 0.3753, 0.796, 0.954], ["O", 0.4621, 0.0136, 0.6522], ["O", 0.2839, 0.3442, 0.9326], ["O", 0.5721, 0.6582, 0.8084], ["O", 0.9319, 0.1182, 0.8356], ["O", 0.5069, 0.1834, 0.9087], ["O", 0.9118, 0.5114, 0.852], ["O", 0.6595, 0.694, 0.9123], ["O", 0.7042, 0.8913, 0.652], ["O", 0.4319, 0.5243, 0.7146], ["N", 0.6707, 0.5152, 0.7], ["O", 0.4745, 0.3505, 0.8324], ["Si", 0.0173, 0.0315, 0.8279], ["Si", 0.247, 0.6524, 0.941], ["N", 0.0386, 0.063, 0.9616], ["O", 0.8169, 0.9295, 0.7055], ["Si", 0.5287, 0.4542, 0.724], ["O", 0.8299, 0.4635, 0.9103], ["O", 0.9137, 0.4499, 0.9631], ["Si", 0.4589, 0.9185, 0.9294], ["O", 0.3396, 0.1087, 0.8612], ["Si", 0.6923, 0.8452, 0.8988], ["Si", 0.1586, 0.8337, 0.9227], ["Si", 0.7848, 0.2897, 0.7852], ["N", 0.6414, 0.8313, 0.8617], ["Si", 0.2653, 0.2716, 0.9002], ["Si", 0.6793, 0.676, 0.9474], ["O", 0.1099, 0.3376, 0.7852], ["Si", 0.6861, 0.943, 0.7198], ["O", 0.677, 0.9606, 0.7554], ["Si", 0.814, 0.4087, 0.877], ["O", 0.4727, 0.8817, 0.7995], ["O", 0.2366, 0.8662, 0.7953], ["O", 0.0348, 0.8296, 0.9029], ["O", 0.1442, 0.284, 0.8815], ["Si", 0.0557, 0.3744, 0.7555], ["Si", 0.5591, 0.9869, 0.7721], ["Si", 0.3065, 0.7915, 0.8133], ["Si", 0.1506, 0.1303, 0.6695], ["N", 0.7918, 0.6145, 0.9567], ["N", 0.8234, 0.4607, 0.7943], ["Si", 0.5537, 0.4296, 0.8619], ["N", 0.5978, 0.5125, 0.7593], ["O", 0.552, 0.7955, 0.7112], ["Si", 0.8722, 0.0022, 0.947], ["Si", 0.3118, 0.9708, 0.6666], ["N", 0.1634, 0.2876, 0.6611], ["Si", 0.8222, 0.8883, 0.6715], ["N", 0.8763, 0.2812, 0.8764], ["O", 0.7098, 0.4951, 0.6414], ["O", 0.8571, 0.707, 0.7705], ["N", 0.8332, 0.8546, 0.821], ["N", 0.5587, 0.8857, 0.9065], ["O", 0.1651, 0.1194, 0.7046], ["Si", 0.8066, 0.4766, 0.945], ["Si", 0.5081, 0.8666, 0.8682], ["O", 0.0553, 0.3619, 0.9243], ["Si", 0.2232, 0.5823, 0.8457], ["O", 0.8034, 0.7336, 0.6647], ["O", 0.2568, 0.065, 0.7534], ["Si", 0.1063, 0.364, 0.6874], ["N", 0.3569, 0.1788, 0.9597], ["N", 0.991, 0.588, 0.7022], ["N", 0.1804, 0.0976, 0.9106], ["O", 0.5227, 0.024, 0.8638], ["O", 0.9834, 0.001, 0.6576], ["O", 0.4221, 0.3692, 0.886], ["Si", 0.113, 0.6388, 0.7303], ["Si", 0.2267, 0.0044, 0.7863], ["Si", 0.1852, 0.066, 0.948], ["O", 0.9681, 0.5519, 0.6451], ["O", 0.6313, 0.1552, 0.7786], ["O", 0.7498, 0.3297, 0.6909], ["O", 0.0794, 0.532, 0.7568], ["N", 0.1652, 0.9026, 0.956], ["O", 0.1244, 0.6741, 0.9284], ["Si", 0.4199, 0.0611, 0.8836], ["O", 0.8038, 0.2453, 0.8187], ["Si", 0.7635, 0.5374, 0.768], ["O", 0.1339, 0.3755, 0.7243], ["Si", 0.0865, 0.625, 0.6696], ["O", 0.2682, 0.4735, 0.8332], ["Si", 0.6637, 0.5715, 0.6663], ["Si", 0.8592, 0.1994, 0.8449], ["Si", 0.3124, 0.8702, 0.7268], ["O", 0.6496, 0.5955, 0.8555], ["O", 0.4406, 0.6516, 0.7609], ["O", 0.3623, 0.1195, 0.8041], ["N", 0.2607, 0.0871, 0.6525], ["Si", 0.9656, 0.5712, 0.8191], ["O", 0.6856, 0.0722, 0.7035], ["O", 0.5194, 0.0512, 0.9541], ["Si", 0.4985, 0.5637, 0.7799], ["N", 0.1447, 0.6206, 0.8178], ["O", 0.3648, 0.4138, 0.7874], ["O", 0.8249, 0.1136, 0.9582], ["Si", 0.3002, 0.1227, 0.7207], ["O", 0.527, 0.5709, 0.9621], ["O", 0.968, 0.7151, 0.8196], ["N", 0.7442, 0.8424, 0.9612], ["N", 0.8701, 0.9651, 0.9088], ["Si", 0.7814, 0.2058, 0.683], ["O", 0.8865, 0.278, 0.7606]]}, "definitions": "The barrier for holes is the channel's valence edge less the insulator's, and that for electrons is the insulator's conduction edge less the channel's. By our own rule, the glass's valence edge passes over one filled level for every 20 anions, which in oxides usually puts it 0.2 to 0.7 eV under the highest, and with nitrogen can put it further. Its conduction edge passes over up to as many empty levels that are spread over fewer than ten atoms.", "run_times": ["r²SCAN and HSE06 on the channel's crystal (4 atoms): 11 s on 16 vCPUs (Intel Xeon).", "melt, quench and vibrations of the glass with PET-MAD, 6 runs (118 atoms): 2,823 to 2,901 s each on 4 vCPUs (AMD EPYC).", "r²SCAN relaxation of the glass in the DFT code, 6 runs (118 atoms): 81 to 374 s each on 16 vCPUs (AMD EPYC, Intel Xeon).", "levels of the glass in the DFT code, once with HSE06 and twice with dielectric-dependent PBE0, 6 runs (118 atoms): 159 to 203 s each on 16 vCPUs (AMD EPYC).", "melt and quench of the insulator on the channel with PET-MAD, 10 runs (302 atoms): 615 to 4,286 s each on 16 vCPUs (AMD EPYC, Intel Xeon).", "r²SCAN relaxation of the stack in the DFT code, 10 runs (392 atoms): 285 to 813 s each on 16 vCPUs (AMD EPYC, Intel Xeon)."]}